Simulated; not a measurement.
{"formula": "Pd6CuIn", "space_group": "P4/mmm", "property": "Bader charges", "method": {"name": "r²SCAN, with Bader's analysis of the density", "program": "our DFT code", "known_error": "In our tests on over 100 crystals, our DFT code's and VASP's mean charges of an element differed by 0.01 e in the median, and by about 0.3 e at most, in perchlorates, where our DFT code's match a calculation with all the electrons."}, "notes": ["Sites are numbered by element in the order of the structure's list, and are given only where an element's atoms differ by 0.05 e or more.", "A Bader charge is not an oxidation state: in a salt it's usually smaller, and in an alloy it also counts how the atoms share the space.", "Our own script averages the atoms' charges, and gives any maximum of the density on a bond between two like atoms of a non-metal or metalloid to those atoms.", "Electrons between the atoms, as in an electride, count as an atom's unless the density has a maximum there."], "structure": {"cell": {"a": 3.943, "c": 7.747}, "sites": [["Pd", "1a", 0, 0, 0], ["Pd", "1b", 0, 0, 0.5], ["Pd", "4i", 0, 0.5, 0.2401], ["Cu", "1c", 0.5, 0.5, 0], ["In", "1d", 0.5, 0.5, 0.5]], "relaxed_in": "r²SCAN", "starting_structure": "a calculated one from the Alexandria database"}, "values": {"mean_charges_e": {"Pd": -0.2, "Cu": 0.31, "In": 0.87}, "charges_of_unlike_sites_e": {"Pd1": -0.11, "Pd2": -0.27, "Pd3": -0.2}, "mean_basin_volumes_Å3": {"Pd": 15.8, "Cu": 11.4, "In": 14.2}}, "ground_state": {"method": "r²SCAN", "program": "our DFT code", "energy_above_hull_meV_per_atom": 33, "magnetic_order": "none"}, "run_times": {"this_property": ["Our DFT code, r²SCAN single point with Bader charges (8 atoms, 810 k-points): 30 s on 4 vCPUs (AMD EPYC)."]}}